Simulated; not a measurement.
{"title": "On amorphous HfO₂ with 6.7 F per nm², one Hf atom takes 1 I in exchange for the surface's halide", "sort": "ligand exchange", "process": "A model of a step in thermal atomic layer etching. Materials and reagents are varied systematically, so this pair needn't be a known or workable etch.", "surface": "amorphous HfO₂ with 6.7 F per nm². The reacting atom is one of the top Hf atoms, chosen for its bonds to F. As prepared it has 5 F and 1 O as neighbours, of which 1 F is terminal. But the starting surface here is a rebuilt form that a search found, 0.21 eV below the prepared one in r²SCAN+rVV10, in which the Hf atom has 5 F and 1 O as neighbours. An O and an F beside that atom have traded sites.", "notation": "Each energy is that of its equation's right side less the left, so it's negative where energy is released. What isn't in square brackets is a gas.", "series": [{"series": "On fluorides and fluorinated surfaces, a metal atom takes 1 I in exchange for the surface's halide", "what_changes": "the surface", "here": "amorphous HfO₂ with 6.7 F per nm²"}, {"series": "On surfaces of HfO₂ that end in a halide, a metal atom takes 1 I in exchange for the surface's halide", "what_changes": "the face or the site", "here": "amorphous HfO₂ with 6.7 F per nm²"}, {"series": "On amorphous HfO₂ with 6.7 F per nm², one Hf atom takes 1 of an anionic ligand in exchange for the surface's halide", "what_changes": "the ligand", "here": "I"}, {"series": "On amorphous HfO₂ with 6.7 F per nm², one Hf atom takes one I after another", "what_changes": "their number", "here": 1}], "method": {"slab": "The slab was cut from a glass that the learned potential PET-MAD-S 1.6 quenched from the melt, and that r²SCAN+rVV10 relaxed to zero stress. Its lower part is held, and carries three split water molecules. That potential placed the water, and annealed the slab, and r²SCAN+rVV10 then chose among several forms. The top's F atoms took the places of the hydroxyls from four split water molecules. For this record DFT relaxed all but the 49 held atoms of the slab's 97 (Hf₂₈H₆O₅₅F₈), in a periodic cell of 11.05 by 10.82 Å at 92° (1.19 nm²) that is 32.5 Å high.", "dft": "Plane-wave PAW DFT in our DFT code, with a cutoff of 570 eV (around which the plane waves fade out), the Γ point alone, Gaussian smearing of 0.02 eV and a dipole correction. Each gas is one molecule in a box, at the same cutoff. Structures were converged on r²SCAN+rVV10's own forces, to 0.03 eV/Å unless a doubt says otherwise, by our optimiser, in which a learned potential only chooses the next point. Each energy is then a single point with a search for lower electronic states, magnetic ones included. The values in HSE06-D3(BJ), rev-vdW-DF2, RPBE and ωB97M-V are such single points on r²SCAN+rVV10's structures, and not those methods' own minima or saddles. RPBE has no dispersion term, so can put a state that dispersion binds, as it does a large adsorbed molecule, far too high.", "search": "Each changed surface was searched with the potential PET-MAD-S 1.6, learned from r²SCAN without spin, with D3(BJ) added, in 144 to 528 relaxations from random starts, short hot dynamics, ligands placed anew and hops of anions. Only forms in which every ligand is whole and bonded to the reacting atom, and no other metal atom has moved by over 1.6 Å, were counted. Those counts include a deeper search, from new starts and with more moves of anions, for the surface without its Hf atom and 4 F. The vacancy was also searched without the limit on moves, which gained 0.1 eV at most. More starts were then made from these states' forms and their relatives' (with other ligands, or more or fewer, on this slab or a like one), and most were first relaxed and ranked with a second learned potential. Such a start led DFT to the given form of [the starting surface] and [the surface with 1 I on its Hf atom and 1 F fewer]. This record's counts and times leave out that ranking, and the starts that weren't kept. Molecules' shapes and spins were searched with the learned potential OrbMol-v2. DFT relaxed the lowest one or few of each, and its own lowest is given. A lower form may exist."}, "known_errors": ["This sort missed our check against the temperatures at which chlorosilanes and TiCl₄ begin to etch fluoride powders, which tests only an order. Over 17 cases, the energy of an atom's whole removal from one flat face in r²SCAN+rVV10 put 28 of 38 like pairs (74%) in the measured order, where the mark was 75% and chance gives 50%. Those cases rest on seven slabs, and no other ligand or sort of surface was tested.", "A search with twice the effort and another seed led DFT to a form of one of the changed surfaces over 0.1 eV lower in 11 of 46 repeated cases (by up to 1.33 eV). Those repeats were made without any deeper search. On halides, slabs with 1.5 to 2.1 times the atoms changed 12 cases' energies by 0.076 eV on average (2.1% of their mean size), and by at most 0.22. VASP, on the same structures and where it found the same total moments, changed 26 cases' energies by 0.035 eV on average (1.3% of their mean size), and by at most 0.18. A finer k-mesh changed 24 cases' energies by 0.007 eV on average (0.2% of their mean size), and by at most 0.08.", "With two or more ligands on the atom, one search alone can miss a far lower form. ", "Molecules and crystals passed our check of the changes between like cases, against measured or tabulated enthalpies, which include the vibrations that these energies lack. r²SCAN+rVV10's mean errors, with their shares of the enthalpies' mean size, were 0.17 eV (5%) for 19 sublimations of halides, 0.10 eV (9%) for 13 gaseous dimers and adducts, 0.31 eV (33%) for 9 gas reactions that each exchange two to four F for Cl (half of it from InF₃ alone) and 0.33 eV (35%) for 4 reactions that form gaseous acetylacetonates. In the first two groups its values mostly lie above the enthalpies. On r²SCAN+rVV10's structures the four shares were 4, 8, 50 and 52% in HSE06-D3(BJ); 11, 10, 39 and 46% in rev-vdW-DF2; 43, 42, 41 and 53% in RPBE; 4, 5, 35 and 24% in ωB97M-V.", "Energies are electronic ones, extrapolated to no smearing, with no zero-point, thermal or entropy terms and no spin–orbit coupling. They hold for this slab and coverage, and the slab's size wasn't varied for this case.", "These are differences between minima. No barrier was calculated, nor any decomposition of the ligands, and each gas is the one written molecule, though some would condense or form larger ones."], "doubts": ["This is one patch of 1.2 nm² of one glass, whose sites differ from each other and from other patches'."], "values": [{"quantity": "energy to take up the last ligand from its acid", "definition": "[the starting surface] + HI → [the surface with 1 I on its Hf atom and 1 F fewer] + HF", "eV": {"r²SCAN+rVV10": 0.29, "HSE06-D3(BJ)": -0.03, "rev-vdW-DF2": 0.28, "RPBE": 0.39, "ωB97M-V": 0.26}, "agreement": "The 4 methods with dispersion lie on both sides of zero, and span 0.32 eV, or 110% of r²SCAN+rVV10's value. RPBE, without dispersion, has the same sign as r²SCAN+rVV10."}, {"quantity": "energy for the atom to leave with its ligands", "definition": "[the surface with 1 I on its Hf atom and 1 F fewer] → [the surface without its Hf atom and 4 F] + HfF₃I", "eV": {"r²SCAN+rVV10": 4.54, "HSE06-D3(BJ)": 4.52, "rev-vdW-DF2": 3.71, "RPBE": 1.93, "ωB97M-V": 4.72}, "agreement": "The 4 methods with dispersion agree on the sign, and span 1.01 eV, or 22% of r²SCAN+rVV10's value. RPBE, without dispersion, has the same sign as r²SCAN+rVV10."}, {"quantity": "energy for the atom to leave as its plain halide", "definition": "[the starting surface] → [the surface without its Hf atom and 4 F] + HfF₄", "eV": {"r²SCAN+rVV10": 4.53, "HSE06-D3(BJ)": 4.27, "rev-vdW-DF2": 3.63, "RPBE": 1.97, "ωB97M-V": 4.66}, "agreement": "The 4 methods with dispersion agree on the sign, and span 1.03 eV, or 23% of r²SCAN+rVV10's value. RPBE, without dispersion, has the same sign as r²SCAN+rVV10."}, {"quantity": "energy of the whole removal from this site", "definition": "[the starting surface] + HI → [the surface without its Hf atom and 4 F] + HfF₃I + HF", "eV": {"r²SCAN+rVV10": 4.84, "HSE06-D3(BJ)": 4.49, "rev-vdW-DF2": 3.99, "RPBE": 2.32, "ωB97M-V": 4.98}, "agreement": "The 4 methods with dispersion agree on the sign, and span 0.99 eV, or 20% of r²SCAN+rVV10's value. RPBE, without dispersion, has the same sign as r²SCAN+rVV10."}, {"quantity": "energy to take up the last ligand from another reagent", "definition": "[the starting surface] + SiI₄ → [the surface with 1 I on its Hf atom and 1 F fewer] + SiFI₃", "eV": {"r²SCAN+rVV10": -0.28, "HSE06-D3(BJ)": -0.4, "rev-vdW-DF2": -0.22, "RPBE": -0.09, "ωB97M-V": -0.32}, "agreement": "The 4 methods with dispersion agree on the sign, and span 0.18 eV, or 64% of r²SCAN+rVV10's value. RPBE, without dispersion, has the same sign as r²SCAN+rVV10."}, {"quantity": "energy of the whole removal from this site by that reagent", "definition": "[the starting surface] + SiI₄ → [the surface without its Hf atom and 4 F] + HfF₃I + SiFI₃", "eV": {"r²SCAN+rVV10": 4.27, "HSE06-D3(BJ)": 4.12, "rev-vdW-DF2": 3.49, "RPBE": 1.83, "ωB97M-V": 4.41}, "agreement": "The 4 methods with dispersion agree on the sign, and span 0.92 eV, or 22% of r²SCAN+rVV10's value. RPBE, without dispersion, has the same sign as r²SCAN+rVV10."}], "notes": ["Around the vacancy, 1 of the surface's own O has changed site. That state's energy includes this, on which the methods can differ much."], "states": {"about": "All of these are r²SCAN+rVV10's, unless a key names another method. An atom's number is its place in the cell, and a bonded neighbour is any atom within about 1.3 times the sum of the covalent radii. A slab's gap and edges are those of the whole thin slab at its k-points, surface states and underside included, so they aren't the material's own. Where a molecule has no bound empty level, its LUMO is a state of its box. The dipole is the whole cell's, and is positive where its positive end is on top. Numbers differ from state to state. Positions are those of the reacting atom, its ligands and their bonded neighbours, or of the atoms around a vacancy, with the vacuum along +z.", "each": [{"state": "the starting surface", "formula": "Hf₂₈H₆O₅₅F₈", "other_starts_relaxed_by_dft_lie_higher_by_eV": [0.21], "bonded_neighbours_Å": {"Hf55": "F97 1.88, F72 2.07, F94 2.12, F96 2.16, F95 2.20, O81 1.94"}, "bonds_that_tie_it_to_the_surface_Å": {"Hf55": [1.94, 2.07, 2.12, 2.16, 2.2]}, "bader_charges_e": {"Hf55": 2.83}, "gap_eV": {"r²SCAN+rVV10": 4.42, "HSE06-D3(BJ)": 5.53}, "band_edges_from_the_vacuum_eV": {"r²SCAN+rVV10": {"highest_filled": -7.47, "lowest_empty": -3.05}, "HSE06-D3(BJ)": {"highest_filled": -8.19, "lowest_empty": -2.66}}, "dipole_e_Å": -0.63, "positions_Å": "Hf55 4.42 5.08 17.03; F72 5.22 3.18 17.17; O81 6.02 6.02 16.47; F94 3.00 6.65 17.15; F95 2.74 3.65 16.98; F96 3.51 5.46 15.11; F97 4.49 5.29 18.90"}, {"state": "the surface with 1 I on its Hf atom and 1 F fewer", "formula": "Hf₂₈H₆O₅₅IF₇", "other_starts_relaxed_by_dft_lie_higher_by_eV": [0.21, 0.25, 0.3, 0.31], "bonded_neighbours_Å": {"Hf55": "F96 1.88, F72 2.02, F94 2.12, F95 2.14, O81 1.91, I97 3.21"}, "bonds_that_tie_it_to_the_surface_Å": {"Hf55": [1.91, 2.02, 2.12, 2.14]}, "ligands'_bonds_to_metal_atoms_Å": ["I: I97–Hf55 3.21, I97–Hf74 3.27, I97–Hf79 2.95"], "rise_from_its_starting_place_Å": 0.09, "bader_charges_e": {"Hf55": 2.77, "I97": -0.59}, "gap_eV": {"r²SCAN+rVV10": 4.47, "HSE06-D3(BJ)": 5.58}, "band_edges_from_the_vacuum_eV": {"r²SCAN+rVV10": {"highest_filled": -7.45, "lowest_empty": -2.99}, "HSE06-D3(BJ)": {"highest_filled": -8.17, "lowest_empty": -2.59}}, "dipole_e_Å": -0.58, "positions_Å": "Hf55 4.58 5.31 17.12; F72 5.42 3.48 16.90; Hf74 4.75 1.54 15.95; Hf79 1.82 3.17 15.08; O81 6.11 6.29 16.54; F94 3.01 6.73 17.21; F95 3.58 5.47 15.24; F96 4.74 5.50 18.99; I97 2.55 2.95 17.92"}, {"state": "HI", "formula": "HI", "bonded_neighbours_Å": {"H1": "I2 1.61"}, "bader_charges_e": {"H1": -0.06, "I2": 0.06}}, {"state": "HF", "formula": "HF", "bonded_neighbours_Å": {"H1": "F2 0.92"}, "bader_charges_e": {"H1": 0.72, "F2": -0.72}}, {"state": "the surface without its Hf atom and 4 F", "formula": "Hf₂₇H₆O₅₅F₄", "other_starts_relaxed_by_dft_lie_higher_by_eV": [0.21, 0.35, 0.42], "bonded_neighbours_Å": {"F92": "Hf82 1.91", "Hf82": "F92 1.91, O81 1.96, O67 1.99, O76 2.11, O54 2.18", "Hf77": "O23 2.00, O51 2.01, O73 2.07, O76 2.15, O53 2.24, O64 2.26", "Hf72": "O23 1.98, O57 1.99, O51 2.07, O65 2.08, F80 2.23, F75 2.34", "Hf70": "F69 1.89, O55 2.01, O78 2.05, O60 2.07, O66 2.11", "Hf24": "O44 2.00, O64 2.01, O25 2.02, O51 2.08, O10 2.11, O79 2.23", "O79": "Hf48 1.99, Hf38 2.20, Hf24 2.23", "Hf38": "O34 1.99, O29 2.05, O10 2.09, O55 2.13, O79 2.20, O83 2.29, O44 2.34"}, "gap_eV": {"r²SCAN+rVV10": 4.35, "HSE06-D3(BJ)": 5.45}, "dipole_e_Å": -0.44, "positions_Å": "Hf24 4.00 3.95 12.77; Hf38 6.21 5.76 11.69; Hf70 7.59 6.55 15.21; Hf72 4.60 1.57 15.97; Hf77 2.01 3.12 15.26; O79 4.14 6.14 12.36; Hf82 1.89 7.03 15.51; F92 3.17 6.84 16.91"}, {"state": "HfF₃I", "formula": "HfIF₃", "bonded_neighbours_Å": {"Hf1": "F4 1.88, F3 1.88, F2 1.88, I5 2.69"}, "bader_charges_e": {"Hf1": 2.61, "F2": -0.68, "F3": -0.68, "F4": -0.68, "I5": -0.56}, "homo_lumo_gap_eV": {"r²SCAN+rVV10": 5.5, "HSE06-D3(BJ)": 6.26}, "positions_Å": "Hf1 8.30 8.23 7.93; F2 8.43 9.49 6.55; F3 8.21 6.52 7.17; F4 9.86 8.33 8.98; I5 6.12 8.70 9.44"}, {"state": "HfF₄", "formula": "HfF₄", "bonded_neighbours_Å": {"Hf1": "F5 1.89, F2 1.89, F4 1.89, F3 1.89"}, "bader_charges_e": {"Hf1": 2.78, "F5": -0.69}}, {"state": "SiI₄", "formula": "SiI₄", "bonded_neighbours_Å": {"Si1": "I5 2.44, I3 2.44, I2 2.44, I4 2.44"}, "bader_charges_e": {"Si1": 2.04, "I5": -0.51}}, {"state": "SiFI₃", "formula": "SiI₃F", "bonded_neighbours_Å": {"Si1": "F2 1.58, I5 2.42, I3 2.42, I4 2.42"}, "bader_charges_e": {"Si1": 2.5, "F2": -0.87, "I5": -0.54}}]}, "run_times": ["r²SCAN+rVV10 relaxation in our DFT code, with the learned potential PET-MAD choosing the steps, 17 runs (92 to 97 atoms): 44 to 158 s each on 16 vCPUs (AMD EPYC, AMD EPYC 9755, Intel Xeon).", "r²SCAN+rVV10 single point in our DFT code, with a search for lower electronic states, 17 runs (92 to 97 atoms): 86 to 315 s each on 16 vCPUs (AMD EPYC, AMD EPYC 9755, Intel Xeon).", "search for low forms with the learned potential PET-MAD and D3(BJ), 4 runs (92 to 97 atoms): 848 to 3,118 s each on 16 vCPUs (AMD EPYC, Intel Xeon).", "search for low forms with the learned potential PET-MAD and D3(BJ), 2 runs (92 to 97 atoms): 1,340 to 1,864 s each on 32 vCPUs (AMD EPYC, Intel Xeon).", "rev-vdW-DF2 single point in our DFT code, with a search for lower electronic states, 4 runs (92 to 97 atoms): 72 to 139 s each on 16 vCPUs (AMD EPYC, AMD EPYC 9755, Intel Xeon 6975P-C).", "RPBE single point in our DFT code, with a search for lower electronic states, 4 runs (92 to 97 atoms): 41 to 122 s each on 16 vCPUs (AMD EPYC, AMD EPYC 9755, Intel Xeon 6975P-C).", "HSE06-D3(BJ) single point in our DFT code, with a search for lower electronic states, 2 runs (97 atoms): 20 to 21 s each on one H100.", "ωB97M-V single point in our DFT code, with a search for lower electronic states, 2 runs (97 atoms): 52 to 56 s each on one H100.", "search for a molecule's low forms with the learned potential OrbMol-v2, 6 runs (2 to 5 atoms): 9 to 22 s each on 8 vCPUs (AMD EPYC, Intel Xeon).", "r²SCAN+rVV10 relaxation of a molecule in our DFT code, with the learned potential OrbMol-v2 choosing the steps, 6 runs (2 to 5 atoms): 12 to 32 s each on 16 vCPUs (AMD EPYC).", "r²SCAN+rVV10 single point of a molecule in our DFT code, with a search for lower electronic states, 6 runs (2 to 5 atoms): 32 to 70 s each on 8 vCPUs (AMD EPYC).", "rev-vdW-DF2 single point of a molecule in our DFT code, with a search for lower electronic states, 6 runs (2 to 5 atoms): 18 to 51 s each on 8 vCPUs (AMD EPYC).", "RPBE single point of a molecule in our DFT code, with a search for lower electronic states, 6 runs (2 to 5 atoms): 9 to 20 s each on 8 vCPUs (AMD EPYC).", "HSE06-D3(BJ) single point of a molecule in our DFT code, with a search for lower electronic states, 2 runs (2 atoms): 19 to 23 s each on 8 vCPUs (AMD EPYC).", "ωB97M-V single point of a molecule in our DFT code, with a search for lower electronic states, 2 runs (2 atoms): 66 to 90 s each on 8 vCPUs (AMD EPYC).", "HSE06-D3(BJ) single point in our DFT code, with a search for lower electronic states (92 atoms): 20 s on one H200.", "ωB97M-V single point in our DFT code, with a search for lower electronic states (92 atoms): 46 s on one H200.", "HSE06-D3(BJ) single point of a molecule in our DFT code, with a search for lower electronic states, 4 runs (5 atoms): 11 to 17 s each on one H200.", "ωB97M-V single point of a molecule in our DFT code, with a search for lower electronic states, 3 runs (5 atoms): 18 to 20 s each on one H200.", "ωB97M-V single point of a molecule in our DFT code, with a search for lower electronic states (5 atoms): 17 s on one H100.", "HSE06-D3(BJ) single point in our DFT code, with a search for lower electronic states (92 atoms): 822 s on 16 vCPUs (AMD EPYC 9755).", "ωB97M-V single point in our DFT code, with a search for lower electronic states (92 atoms): 2,588 s on 16 vCPUs (AMD EPYC)."]}